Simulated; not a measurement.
{"formula": "Li6GeO4Br2", "space_group": "F-43m", "property": "electric field gradients and quadrupole couplings", "method": {"name": "r²SCAN", "program": "dft", "known_error": "In our tests on 74 crystals, 83 quadrupole couplings of various elements lay typically 10% from the measured ones, and within 25% four times in five, though small ones can be far off."}, "notes": ["The gradients are for atoms at rest. Vzz is the tensor's principal value of largest size. A coupling is the size of eQVzz/h, for the isotope's tabulated quadrupole moment Q (Stone, IAEA, INDC(NDS)-0833, 2021). A site's number counts its element's sites in the structure's order.", "The remaining notes are on the crystal's structure and ground state.", "The gap in r²SCAN is typically 20 to 30% too narrow, by our tests."], "values": {"sites": {"Li": {"Vzz_1e21_V_per_m2": -0.44, "asymmetry": 0.17, "Vzz_axis": "along ⟨110⟩", "isotope": "7Li", "quadrupole_coupling_size_MHz": 0.426, "highest_NQR_line_MHz": 0.214}, "Ge": {"Vzz_1e21_V_per_m2": 0.0}, "O": {"Vzz_1e21_V_per_m2": 9.46, "asymmetry": 0.0, "isotope": "17O", "quadrupole_coupling_size_MHz": 5.86, "highest_NQR_line_MHz": 1.76}, "Br1": {"Vzz_1e21_V_per_m2": 0.0}, "Br2": {"Vzz_1e21_V_per_m2": 0.0}}}, "structure": {"cell": {"a": 8.909}, "sites": [["Li", "24f", 0.2766, 0, 0], ["Ge", "4c", 0.25, 0.25, 0.25], ["O", "16e", 0.3649, 0.3649, 0.3649], ["Br", "4a", 0, 0, 0], ["Br", "4d", 0.75, 0.75, 0.75]], "relaxed_in": "r²SCAN", "starting_structure": "a calculated one, made by putting other elements into a structure from the Materials Project or the Crystallography Open Database and relaxing it with the learned potential PET-OMat"}, "ground_state": {"method": "r²SCAN", "program": "dft", "energy_above_hull_meV_per_atom": 26, "magnetic_order": "none"}, "run_times": {"this_property": ["r²SCAN single point with electric field gradients (13 atoms, 6×6×6 k-mesh): 12 s on 4 vCPUs (Intel Xeon)."]}}